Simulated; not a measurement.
{"formula": "NaTl(BF4)2", "space_group": "P-3", "property": "effective masses", "method": {"name": "r²SCAN without spin–orbit coupling or phonons, as the bare bands' conductivity masses, averaged over each edge's carriers at 300 K", "program": "The DFT code and BoltzTraP2 26.3.1"}, "notes": ["A carrier's mass is the harmonic mean over directions.", "The distance to the next band is the least at one k-point, among the states within 0.1 eV of the edge.", "Spin–orbit coupling on its heavy atoms can change the masses markedly.", "Values are capped at 50 mₑ. A heavier mass is only rough, and the interpolation's noise can make it far too light.", "Coordinates of k are in the reciprocal axes of the conventional cell.", "The remaining notes are on the crystal's structure and ground state.", "Without spin–orbit coupling, the gap in r²SCAN of a halide of Tl or Pb is typically about 10% too narrow.", "With spin–orbit coupling a gap in r²SCAN is usually too narrow, so it needn't be nearer the real one than the gap without."], "caution": "Some of these results are doubtful; see the notes after them.", "values": {"electron_mass_mₑ": 0.93, "electron_masses_by_direction_mₑ": {"in the ab plane": 0.95, "along c": 0.89}, "electron_density_of_states_mass_mₑ": 0.95, "effective_density_of_conduction_states_at_300_K_per_cm3": 2.3e+19, "conduction_bottom_at": "A", "distance_to_the_next_conduction_band_eV": 1.21, "hole_mass_mₑ": 7.4, "hole_masses_by_direction_mₑ": {"in the ab plane": 5.0, "along c": "over 50"}, "hole_density_of_states_mass_mₑ": 14, "effective_density_of_valence_states_at_300_K_per_cm3": 1.2e+21, "valence_top_at": "near k = (0.65, −0.35, 0.18)", "distance_to_the_next_valence_band_eV": 1.16}, "structure": {"cell": {"a": 5.101, "c": 7.927}, "sites": [["Na", "1a", 0, 0, 0], ["Tl", "1b", 0, 0, 0.5], ["B", "2d", "1/3", "2/3", 0.2411], ["F", "2d", "1/3", "2/3", 0.4189], ["F", "6g", 0.1089, 0.3824, 0.1839]], "relaxed_in": "r²SCAN", "starting_structure": "a calculated one from the Alexandria database"}, "ground_state": {"method": "r²SCAN", "program": "dft", "energy_above_hull_meV_per_atom": 7, "magnetic_order": "none"}, "notes_on_the_results": {"notes": ["Holes, whose edge lies at a point near k = (0.65, −0.35, 0.18): 5.00 mₑ in the ab plane and 280 along c, with a harmonic mean of 7.44. Their density-of-states mass, with all bands and valleys, is 13.5 mₑ. At the edge's own wavevector, the next band lies 1.33 eV lower. Among the states within 0.1 eV of the edge, that vertical distance falls to about 1.16 eV."], "on_the_method": {"known_error": "We have no test on bands as narrow as its holes', whose masses depend strongly on the functional, and whose real carriers often hop as small polarons."}}, "run_times": {"this_property": ["r²SCAN single point with band energies, 3 runs (12 atoms, 75 k-points): from 6 s (bands at 23 k-points) to 9 s (bands at 1 k-point) on 4 vCPUs (Intel Xeon), summing to 24 s.", "r²SCAN single point with band energies, 3 runs (12 atoms, 75 k-points): from 6 s to 16 s (both of those: bands at 320 k-points) on 16 vCPUs, summing to 35 s.", "BoltzTraP2, band interpolation and Boltzmann transport (12 atoms, 2 bands, 338 irreducible k-points): 6 s on 4 vCPUs (Intel Xeon).", "Together these used 11 vCPU-minutes."]}}